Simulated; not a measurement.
{"material": "amorphous LuPrO₃ on monolayer WS₂", "family": "amorphous insulators on monolayer channels", "design": {"channel": "WS2", "host": "Lu", "guest": "Pr", "share": 0.5, "nitrogen": 0}, "what": "one periodic stack of amorphous LuPrO₃ and monolayer WS₂, with two interfaces", "formula": "Lu21Pr21W12H8O67S24", "method": "A stack is periodic, with one perfect trigonal prismatic sheet of 12 formula units between the two faces of a film of the insulator. The film was melted and quenched alone by the learned potential PET-MAD, with every mass set to 25 u, and four hydrogens on each face, which extra anions balance (two H₂O in an oxide). Restraints kept it within 21 Å, the anions apart, and each hydrogen on an anion near its face. That potential, with D3's dispersion, laid the sheet on the film and set the stack's height. Then r²SCAN+rVV10 relaxed its atoms for up to about eight steps at Γ, and r²SCAN at one other k-point lined up the sheet and the film's middle by the potentials at their atoms. The insulator's edges are medians over 6 cells of the glass alone, which PET-MAD quenched and r²SCAN relaxed. They are from PBE0 with 1/ε∞ of exact exchange, in one snapshot of PET-MAD's zero-point and 300 K vibrations. The sheet is cut from the 2H crystal, as r²SCAN+rVV10 relaxes that. Its edges are the free sheet's in HSE06, each moved as spin–orbit coupling moves r²SCAN's. The code is our DFT code, but for the crystal, the spin–orbit shifts and the glass's ε∞, which are VASP's.", "check_against_measurements": {"summary": "This method failed its check, against 20 barriers for holes by photoemission on MoS₂ and WS₂ of one or more layers. A change of insulator was 1.31 eV off (root mean square), where 0.5 was allowed and predicting no change gives 1.28. The values were 1.0 eV off, and the worst, one each of TiO₂ and ZnO, 2.5 eV. Three changes of channel on silica were 0.95 eV off, against 0.57. Six conduction edges by internal photoemission were from 0.4 eV too low to 1.4 eV too high. These figures are from before hydrogen was tethered to the anions in the melt. The channel's gap, which the barrier for electrons subtracts, is unchecked, as are the density, the permittivity and the bonds.", "properties": {}}, "known_limit": "Where our DFT code holds a lanthanide's 4f shell in the core, it uses pslibrary's PAW files with an added f projector. That projector was set by agreement with VASP, so a repeat in VASP isn't wholly independent.", "caveats": ["The barriers rest on the dipoles of the film's faces, which the potential and the assumed amount of hydrogen set, and the standard errors leave that out. The potential feels no long-range field, and nothing keeps a film unpolarised. So a stack's barriers are for the film's middle, between faces whose own can differ by 2 eV. An insulator that is grown on a sheet may meet it quite differently, and its screening of the sheet's gap isn't included.", "A stack has a gap if r²SCAN gives it over 0.3 eV at its one k-point. The others are averaged in, and the mean is unsound if they are the majority.", "The learned potential treated Pr as La. DFT has Pr with its 4f shell in the core, so the edges leave out any 4f levels.", "By our own rule, a cell is partly crystallised if its cations' strongest Bragg peak is over half a perfect crystal's. Glassy ones have 0.15 to 0.4 of it, and some lie between.", "The hybrid's gaps of these glasses can miss those of real films by about 2 eV either way. Silica's is 9.9 eV against a measured 8.9 (Afanas'ev and Stesmans, 2000).", "The quick quench leaves defects in some films, such as molecules of water, or silicon with under four anions."], "this_stack": {"electron_barrier_ev": 3.938, "hole_barrier_ev": -0.728, "r2scan_gap_at_one_k_point_ev": 0.428}, "mean_of_all_stacks": {"electron_barrier_ev": 3.296, "hole_barrier_ev": -0.086, "percent_with_a_gap": 100.0}, "partly_crystallised": false, "strongest_bragg_peak_of_the_cations": 0.398, "closest_pair_across_without_hydrogen": {"atoms": "S–O", "angstrom": 3.0}, "hydrogens_on_no_anion": 0, "oxygens_with_two_or_more_hydrogens": 0, "quench_ps": 15.3, "structure_from_learned_potential": {"lattice_angstrom": [[10.97, 0.0, 0.0], [-5.485, 9.5, 0.0], [0.0, 0.0, 24.131]], "sites_fractional": [["W", 0.1753, 0.6603, 0.0663], ["S", 0.8404, 0.3241, 0.0025], ["S", 0.8415, 0.3266, 0.1327], ["W", 0.3417, 0.9912, 0.0667], ["S", 0.0076, 0.6572, 0.0014], ["S", 0.0085, 0.6581, 0.1312], ["W", 0.175, 0.1583, 0.0674], ["S", 0.8408, 0.8252, 0.0026], ["S", 0.8411, 0.8238, 0.1316], ["W", 0.3432, 0.4921, 0.0671], ["S", 0.0062, 0.1562, 0.0036], ["S", 0.0077, 0.1589, 0.1315], ["W", 0.5082, 0.8254, 0.0675], ["S", 0.1733, 0.4891, 0.0034], ["S", 0.1758, 0.4935, 0.1291], ["W", 0.5074, 0.3247, 0.0671], ["S", 0.1744, 0.9919, 0.0019], ["S", 0.1748, 0.9899, 0.1309], ["W", 0.6735, 0.6576, 0.067], ["S", 0.3406, 0.3251, 0.0027], ["S", 0.3419, 0.3253, 0.1319], ["W", 0.8392, 0.9905, 0.0678], ["S", 0.5075, 0.6591, 0.0022], ["S", 0.5082, 0.6584, 0.1322], ["W", 0.6751, 0.1579, 0.0679], ["S", 0.343, 0.8263, 0.002], ["S", 0.3404, 0.8251, 0.1317], ["W", 0.8407, 0.4914, 0.0668], ["S", 0.5096, 0.1582, 0.0027], ["S", 0.507, 0.1582, 0.1319], ["W", 0.0076, 0.8239, 0.0665], ["S", 0.6734, 0.4911, 0.002], ["S", 0.6735, 0.4911, 0.1315], ["W", 0.0055, 0.3239, 0.0674], ["S", 0.6747, 0.9915, 0.0027], ["S", 0.6742, 0.9917, 0.1331], ["O", 0.6735, 0.7296, 0.8834], ["Pr", 0.8225, 0.588, 0.6851], ["O", 0.8636, 0.0499, 0.6229], ["O", 0.2323, 0.3805, 0.7567], ["Lu", 0.4763, 0.2905, 0.6025], ["Lu", 0.2963, 0.8836, 0.3463], ["O", 0.5676, 0.7905, 0.7543], ["Pr", 0.0533, 0.6358, 0.8459], ["Pr", 0.2968, 0.5529, 0.3325], ["O", 0.8859, 0.0301, 0.4476], ["O", 0.1334, 0.9387, 0.3306], ["O", 0.8206, 0.613, 0.2461], ["O", 0.6016, 0.7487, 0.3993], ["O", 0.8786, 0.9888, 0.3171], ["Lu", 0.6764, 0.22, 0.3552], ["Pr", 0.5918, 0.4419, 0.8575], ["O", 0.1298, 0.4613, 0.251], ["O", 0.7387, 0.7956, 0.5224], ["O", 0.8487, 0.7214, 0.3557], ["O", 0.7534, 0.442, 0.3397], ["O", 0.3122, 0.2904, 0.6544], ["Pr", 0.2078, 0.344, 0.576], ["O", 0.965, 0.7328, 0.601], ["O", 0.4776, 0.4382, 0.3734], ["Pr", 0.843, 0.2485, 0.6464], ["Pr", 0.2536, 0.0227, 0.4801], ["Pr", 0.1165, 0.0549, 0.8627], ["O", 0.4399, 0.5195, 0.8328], ["Pr", 0.5297, 0.5427, 0.4546], ["O", 0.1944, 0.7847, 0.6765], ["Lu", 0.8764, 0.702, 0.5202], ["O", 0.0248, 0.5919, 0.4918], ["Pr", 0.9246, 0.4929, 0.272], ["O", 0.0825, 0.3861, 0.6395], ["O", 0.9762, 0.7242, 0.7706], ["O", 0.7022, 0.0785, 0.5291], ["Lu", 0.1687, 0.8991, 0.7479], ["O", 0.6132, 0.3687, 0.6706], ["O", 0.4357, 0.4489, 0.2708], ["Pr", 0.3011, 0.2099, 0.3323], ["O", 0.2256, 0.1115, 0.7807], ["Lu", 0.3975, 0.8064, 0.7069], ["O", 0.5654, 0.2577, 0.8015], ["O", 0.393, 0.9745, 0.7574], ["O", 0.1425, 0.1129, 0.2443], ["O", 0.4165, 0.792, 0.313], ["O", 0.2553, 0.8611, 0.5514], ["Lu", 0.4841, 0.9844, 0.5683], ["O", 0.1307, 0.3019, 0.3363], ["O", 0.7392, 0.5266, 0.4686], ["O", 0.0961, 0.2597, 0.8832], ["O", 0.2638, 0.6342, 0.8912], ["O", 0.9543, 0.1823, 0.7278], ["Lu", 0.1465, 0.1822, 0.7143], ["Pr", 0.5007, 0.7763, 0.8449], ["Lu", 0.4301, 0.0584, 0.8393], ["O", 0.665, 0.6878, 0.6595], ["O", 0.3405, 0.6041, 0.6733], ["O", 0.174, 0.1339, 0.4175], ["O", 0.0888, 0.6266, 0.344], ["Pr", 0.5144, 0.6911, 0.5867], ["O", 0.6691, 0.7504, 0.2674], ["Lu", 0.5315, 0.1758, 0.718], ["Pr", 0.9469, 0.8455, 0.2665], ["O", 0.4064, 0.0798, 0.6381], ["Lu", 0.1612, 0.9319, 0.6174], ["O", 0.6796, 0.5755, 0.7704], ["Pr", 0.0866, 0.5973, 0.5965], ["O", 0.4473, 0.1136, 0.3418], ["O", 0.5372, 0.888, 0.6359], ["Lu", 0.8221, 0.7459, 0.8169], ["O", 0.2978, 0.8669, 0.4302], ["Lu", 0.2559, 0.6853, 0.4795], ["O", 0.4581, 0.4488, 0.5507], ["Lu", 0.9716, 0.9346, 0.3941], ["Lu", 0.9074, 0.0354, 0.5398], ["Lu", 0.1275, 0.485, 0.7226], ["O", 0.6925, 0.1294, 0.7229], ["Pr", 0.7767, 0.9177, 0.6965], ["Lu", 0.6368, 0.8788, 0.3313], ["Lu", 0.6569, 0.5591, 0.314], ["O", 0.84, 0.4213, 0.5858], ["O", 0.8394, 0.6048, 0.8721], ["O", 0.2667, 0.5248, 0.4284], ["Pr", 0.041, 0.281, 0.4279], ["O", 0.803, 0.24, 0.2861], ["O", 0.9345, 0.4689, 0.6984], ["O", 0.011, 0.414, 0.8112], ["O", 0.0617, 0.9648, 0.6892], ["O", 0.1206, 0.0588, 0.5554], ["O", 0.6481, 0.0289, 0.3891], ["O", 0.2629, 0.5728, 0.5537], ["O", 0.0101, 0.8256, 0.4572], ["O", 0.2628, 0.6544, 0.7819], ["O", 0.0051, 0.2597, 0.5226], ["O", 0.1969, 0.8938, 0.8468], ["O", 0.4975, 0.1787, 0.5295], ["Lu", 0.92, 0.5852, 0.4062], ["Pr", 0.981, 0.1983, 0.2651], ["Pr", 0.8303, 0.1733, 0.8033], ["O", 0.9034, 0.9704, 0.813], ["O", 0.8588, 0.343, 0.4156], ["Lu", 0.2225, 0.4505, 0.8366], ["Pr", 0.7617, 0.3154, 0.5046], ["O", 0.378, 0.199, 0.8904], ["O", 0.4741, 0.8125, 0.5119], ["O", 0.5905, 0.013, 0.8553], ["Pr", 0.4711, 0.5277, 0.7249], ["Lu", 0.6573, 0.9224, 0.4611], ["H", 0.615, 0.7114, 0.2336], ["H", 0.194, 0.1298, 0.2102], ["H", 0.1708, 0.4949, 0.2148], ["H", 0.423, 0.4458, 0.2312], ["H", 0.7251, 0.7662, 0.9174], ["H", 0.0638, 0.2633, 0.92], ["H", 0.3822, 0.1956, 0.9302], ["H", 0.2649, 0.627, 0.9309]]}, "structure_after_r2scan": {"lattice_angstrom": [[10.97, 0.0, 0.0], [-5.485, 9.5, 0.0], [0.0, 0.0, 24.131]], "sites_fractional": [["W", 0.1513, 0.6209, 0.0683], ["S", 0.8164, 0.2864, 0.0028], ["S", 0.8186, 0.2885, 0.1335], ["W", 0.3181, 0.9548, 0.07], ["S", 0.9857, 0.6217, 0.003], ["S", 0.9851, 0.619, 0.1339], ["W", 0.1504, 0.1204, 0.0694], ["S", 0.8189, 0.7874, 0.0048], ["S", 0.818, 0.7868, 0.1345], ["W", 0.3184, 0.4545, 0.0683], ["S", 0.9827, 0.1179, 0.004], ["S", 0.9828, 0.1214, 0.1338], ["W", 0.4851, 0.7881, 0.0694], ["S", 0.1507, 0.4534, 0.0032], ["S", 0.1505, 0.4525, 0.132], ["W", 0.4856, 0.2875, 0.069], ["S", 0.1515, 0.9544, 0.0044], ["S", 0.1503, 0.9533, 0.1347], ["W", 0.6513, 0.6203, 0.0692], ["S", 0.3172, 0.2869, 0.0046], ["S", 0.3195, 0.2889, 0.1335], ["W", 0.8163, 0.9531, 0.0694], ["S", 0.4855, 0.6219, 0.0038], ["S", 0.4843, 0.6205, 0.1341], ["W", 0.6512, 0.1204, 0.0691], ["S", 0.3193, 0.7908, 0.0047], ["S", 0.3171, 0.7865, 0.1345], ["W", 0.8185, 0.4545, 0.068], ["S", 0.4846, 0.1195, 0.0044], ["S", 0.4856, 0.1217, 0.1348], ["W", 0.9849, 0.7865, 0.0693], ["S", 0.6506, 0.4542, 0.0032], ["S", 0.6527, 0.4542, 0.134], ["W", 0.9833, 0.2868, 0.0677], ["S", 0.6509, 0.9537, 0.0038], ["S", 0.6508, 0.9543, 0.1348], ["O", 0.6789, 0.7197, 0.8819], ["Pr", 0.8141, 0.5701, 0.6837], ["O", 0.8604, 0.0295, 0.6223], ["O", 0.2202, 0.3657, 0.7568], ["Lu", 0.5086, 0.3195, 0.5987], ["Lu", 0.297, 0.8958, 0.3465], ["O", 0.5831, 0.7989, 0.7497], ["Pr", 0.0731, 0.6391, 0.8462], ["Pr", 0.3251, 0.5709, 0.3399], ["O", 0.8905, 0.0499, 0.4482], ["O", 0.1403, 0.9625, 0.3319], ["O", 0.8336, 0.6346, 0.2438], ["O", 0.5939, 0.767, 0.3972], ["O", 0.8842, 0.015, 0.3165], ["Lu", 0.6849, 0.2429, 0.3536], ["Pr", 0.6025, 0.4437, 0.8542], ["O", 0.1502, 0.496, 0.2548], ["O", 0.7388, 0.8035, 0.5183], ["O", 0.8507, 0.7471, 0.3544], ["O", 0.7636, 0.4681, 0.3427], ["O", 0.3152, 0.2835, 0.6421], ["Pr", 0.2256, 0.3646, 0.5721], ["O", 0.9698, 0.7417, 0.6035], ["O", 0.4805, 0.4645, 0.3729], ["Pr", 0.846, 0.2328, 0.6424], ["Pr", 0.2642, 0.0395, 0.4793], ["Pr", 0.1521, 0.0972, 0.8396], ["O", 0.4436, 0.5139, 0.8284], ["Pr", 0.5467, 0.5732, 0.457], ["O", 0.2128, 0.7979, 0.6724], ["Lu", 0.8811, 0.7141, 0.5225], ["O", 0.0169, 0.5974, 0.4987], ["Pr", 0.9437, 0.5234, 0.278], ["O", 0.0962, 0.3402, 0.6496], ["O", 0.9896, 0.705, 0.7681], ["O", 0.7065, 0.0965, 0.5305], ["Lu", 0.174, 0.8935, 0.7439], ["O", 0.58, 0.3907, 0.6838], ["O", 0.4393, 0.4615, 0.2707], ["Pr", 0.306, 0.2271, 0.3351], ["O", 0.278, 0.1341, 0.7605], ["Lu", 0.4192, 0.8214, 0.703], ["O", 0.5895, 0.2544, 0.8056], ["O", 0.4029, 0.9688, 0.7585], ["O", 0.1453, 0.1321, 0.2449], ["O", 0.4196, 0.809, 0.311], ["O", 0.2569, 0.8702, 0.5497], ["Lu", 0.4893, 0.9978, 0.567], ["O", 0.1406, 0.3283, 0.3411], ["O", 0.7416, 0.5417, 0.4686], ["O", 0.1409, 0.2746, 0.896], ["O", 0.2826, 0.6393, 0.8928], ["O", 0.9188, 0.1517, 0.7282], ["Lu", 0.1407, 0.1963, 0.6993], ["Pr", 0.5132, 0.7717, 0.8383], ["Lu", 0.4373, 0.0552, 0.8398], ["O", 0.6729, 0.6825, 0.6573], ["O", 0.3513, 0.6099, 0.6717], ["O", 0.1813, 0.1529, 0.4196], ["O", 0.0948, 0.6619, 0.3472], ["Pr", 0.5328, 0.7104, 0.5883], ["O", 0.6732, 0.7678, 0.2672], ["Lu", 0.4936, 0.1828, 0.7175], ["Pr", 0.9519, 0.8703, 0.2699], ["O", 0.417, 0.0974, 0.6329], ["Lu", 0.1723, 0.9503, 0.6153], ["O", 0.6966, 0.5892, 0.7716], ["Pr", 0.0884, 0.6133, 0.597], ["O", 0.454, 0.1343, 0.3426], ["O", 0.543, 0.9047, 0.6324], ["Lu", 0.8506, 0.7412, 0.821], ["O", 0.3069, 0.8809, 0.4303], ["Lu", 0.2639, 0.7045, 0.4832], ["O", 0.474, 0.4718, 0.5488], ["Lu", 0.979, 0.9558, 0.3963], ["Lu", 0.9169, 0.0454, 0.5396], ["Lu", 0.1524, 0.4992, 0.7157], ["O", 0.6876, 0.1864, 0.7111], ["Pr", 0.8133, 0.9086, 0.7025], ["Lu", 0.6396, 0.9008, 0.3301], ["Lu", 0.6638, 0.5781, 0.3144], ["O", 0.7695, 0.4055, 0.5929], ["O", 0.8507, 0.5898, 0.8765], ["O", 0.2677, 0.5372, 0.434], ["Pr", 0.0447, 0.3042, 0.4319], ["O", 0.8149, 0.2726, 0.2836], ["O", 0.9705, 0.4851, 0.6786], ["O", 0.0049, 0.4064, 0.821], ["O", 0.0636, 0.9666, 0.6893], ["O", 0.1215, 0.0615, 0.5518], ["O", 0.659, 0.054, 0.3876], ["O", 0.271, 0.5923, 0.558], ["O", 0.0094, 0.8321, 0.4558], ["O", 0.271, 0.648, 0.7843], ["O", 0.0057, 0.2721, 0.5287], ["O", 0.1978, 0.9073, 0.8435], ["O", 0.4982, 0.1916, 0.5227], ["Lu", 0.9265, 0.6081, 0.4093], ["Pr", 0.9968, 0.2294, 0.271], ["Pr", 0.7901, 0.1966, 0.7941], ["O", 0.9317, 0.9568, 0.8093], ["O", 0.8667, 0.3625, 0.4161], ["Lu", 0.2264, 0.4509, 0.8355], ["Pr", 0.7559, 0.3276, 0.5047], ["O", 0.3992, 0.2105, 0.889], ["O", 0.4814, 0.8261, 0.5115], ["O", 0.598, 0.0106, 0.8554], ["Pr", 0.4841, 0.5291, 0.7236], ["Lu", 0.662, 0.9441, 0.4602], ["H", 0.6121, 0.7226, 0.236], ["H", 0.2065, 0.1636, 0.2132], ["H", 0.2076, 0.5544, 0.2248], ["H", 0.4223, 0.4611, 0.2315], ["H", 0.7348, 0.7674, 0.9139], ["H", 0.0464, 0.2564, 0.9032], ["H", 0.3709, 0.2078, 0.927], ["H", 0.2932, 0.6231, 0.9312]]}, "definitions": "The barrier for holes is the channel's valence edge less the insulator's, and that for electrons is the insulator's conduction edge less the channel's. By our own rule, the glass's valence edge passes over one filled level for every 20 anions, which in oxides usually puts it 0.2 to 0.7 eV under the highest, and with nitrogen can put it further. Its conduction edge passes over up to as many empty levels that are spread over fewer than ten atoms.", "run_times": ["r²SCAN and HSE06 on the channel in our DFT code, 2 runs (3 to 12 atoms): 22 to 28 s each on 16 vCPUs (AMD EPYC, Intel Xeon).", "melt, quench and vibrations of the glass with PET-MAD, 6 runs (95 atoms): 1,451 to 1,990 s each on 4 vCPUs (AMD EPYC).", "r²SCAN relaxation of the glass in our DFT code, 6 runs (95 atoms): 149 to 1,392 s each on 16 vCPUs (AMD EPYC, Intel Xeon).", "levels of the glass in our DFT code, once with HSE06 and twice with dielectric-dependent PBE0, 6 runs (95 atoms): 384 to 648 s each on 16 vCPUs (AMD EPYC).", "melt and quench of the film with PET-MAD, 16 runs (117 atoms): 1,520 to 2,003 s each on 4 vCPUs (AMD EPYC).", "relaxation of the sheet on the film with PET-MAD and D3, 16 runs (153 atoms): 268 to 1,030 s each on 4 vCPUs (AMD EPYC, Intel Xeon).", "r²SCAN+rVV10 relaxation of the stack in our DFT code, 15 runs (153 atoms): 112 to 202 s each on 16 vCPUs (AMD EPYC).", "r²SCAN+rVV10 relaxation of the stack in our DFT code, with no result as it stopped with an error, 2 runs: 18 s each on 16 vCPUs (AMD EPYC)."]}